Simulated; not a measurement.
{"formula": "MnMoO4", "space_group": "C2/m", "property": "relaxed structure and ground state", "method": {"name": "r²SCAN", "program": "ABINIT 10.8.3", "in_general": "The crystal is relaxed with density functional theory in ABINIT, a plane-wave PAW code, using r²SCAN, a meta-GGA functional, with spin. DFT starts from a learned potential's guess (PET-MAD or PET-OMat) where that lies near the starting structure, and from the starting structure too where the guess goes far. A few collinear magnetic orders are tried wherever a moment survives, and the relaxation keeps the starting symmetry unless such an order lowers it. All this is at 0 K, for perfectly ordered crystals, without zero-point energy, spin–orbit coupling, a Hubbard U or long-range dispersion forces. ABINIT's PAW files are the JTH set, which was made with PBE.", "caveats": ["With this program's PAW files, the formation energies of some oxides, nitrides and fluorides lay 0.04 to 0.07 eV per atom from another program's in tests."]}, "values": {"volume_Å3_per_atom": 14.16, "density_g_per_cm3": 4.2, "formation_energy_eV_per_atom": -2.127, "band_gap_eV": 1.87, "least_direct_gap_eV": 1.87, "magnetic_order": "antiferromagnetic", "net_spin_moment_μB_per_formula_unit": 0.0, "largest_atomic_spin_moment_μB": 4.07}, "structure": {"cell": {"a": 10.478, "b": 9.479, "c": 7.143, "beta": 106.72}, "sites": [["Mn", "4g", 0, 0.184, 0], ["Mn", "4i", 0.2056, 0, 0.3623], ["Mo", "4h", 0, 0.2498, 0.5], ["Mo", "4i", 0.2691, 0, 0.9051], ["O", "4i", 0.1418, 0, 0.0373], ["O", "4i", 0.1985, 0, 0.6492], ["O", "8j", 0.0419, 0.1529, 0.3075], ["O", "8j", 0.1359, 0.347, 0.0302], ["O", "8j", 0.1391, 0.3543, 0.6077]], "relaxed_in": "r²SCAN", "starting_structure": "a measured one from the Crystallography Open Database", "before_relaxation": {"space_group": "C2/m", "cell": {"a": 10.469, "b": 9.516, "c": 7.143, "beta": 106.28}, "sites": [["Mn", "4g", 0, 0.183, 0], ["Mn", "4i", 0.2047, 0, 0.3613], ["Mo", "4h", 0, 0.2516, 0.5], ["Mo", "4i", 0.2707, 0, 0.905], ["O", "4i", 0.1413, 0, 0.0365], ["O", "4i", 0.2029, 0, 0.6534], ["O", "8j", 0.0416, 0.1545, 0.3096], ["O", "8j", 0.1355, 0.3496, 0.0302], ["O", "8j", 0.1369, 0.3548, 0.6083]]}}, "measured": ["Measured at an unlisted temperature: a = 10.469 Å, b = 9.516 Å, c = 7.143 Å and β = 106.28° (Abrahams and Reddy, Journal of Chemical Physics 43, 2533, 1965; COD 1527061). The relaxed volume is 0.5% smaller. In the measured cell, the relaxed fractional coordinates put every atom within 0.05 Å of its measured place."], "notes_on_the_results": {"notes": ["Relaxed MnMoO₄: space group C2/m, 24 atoms in the primitive cell, 14.16 Å³ per atom, 4.20 g/cm³", "Neighbours: Mn1 and Mn2 have 6 O at 2.07 to 2.26 Å [MnO₆ octahedron, angles 79 to 99°]. Mo1 and Mo2 have 4 O at 1.75 to 1.84 Å [MoO₄ tetrahedron, angles 106 to 119°]. O1 has 1 Mo at 1.84 Å and 3 Mn (1 at 2.22 and 2 at 2.26 Å). O2, O4 and O5 have 1 Mo at 1.75 to 1.76 Å and 1 Mn at 2.07 to 2.10 Å (Mo–O–Mn 154 to 166°). O3 has 1 Mo at 1.81 Å and 2 Mn at 2.13 and 2.19 Å. The shortest Mn–Mn distance is 3.34 Å and Mn–Mo 3.52 Å.", "Formation energy: −2.127 eV per atom, from antiferromagnetic δ-Mn (space group Im-3m, lower in r²SCAN than its usual form), bcc Mo (space group Im-3m) and O₂ molecules.", "Magnetism: antiferromagnetic, with no net moment. Spins are parallel out to 3.49 Å, and opposed in all of the Mn2–Mn2 pairs at 5.11 Å and in none at 5.23 Å. The spins form (010) layers 1.2 to 1.7 Å apart, three up and three down. The moments within atomic spheres, whose radii are about 0.4 of each atom's shortest bond and so grow with it, are Mn1 ±4.07, Mn2 ±4.07, O1 ±0.03 μB.", "This is the lowest state found from 13 collinear starts. On the structure relaxed from parallel spins, rougher runs with fewer k-points give the states these energies in meV per Mn, by the share of pairs that are opposed: this order (none of Mn1–Mn2 at 3.34 Å, all of Mn2–Mn2 at 5.11 Å and none at 5.23 Å), −11.8; half of Mn1–Mn2 at 3.34 Å, half of Mn2–Mn2 at 5.11 Å and all at 5.23 Å, −10.0; half of Mn1–Mn2 at 3.34 Å, all of Mn2–Mn2 at 5.11 Å and none at 5.23 Å, −9.4; all of Mn1–Mn2 at 3.34 Å, none of Mn2–Mn2 at 5.11 Å and all at 5.23 Å, −7.8; parallel, 0. With the full k-points, and relaxed only where that promised a gain, this state lies 11.4 meV per Mn below parallel spins. Relaxing this order promised next to no gain, so its structure is the one to which the parallel start relaxed. The list leaves out further states, from −9.0 up.", "Band gap (r²SCAN): 1.87 eV, direct. That is in the zone of the magnetic cell, which is twice as large as the crystal's primitive cell and folds its bands."]}, "run_times": {"this_calculation": ["The learned potential PET-OMat, first guess at the structure, which DFT may not use (24 atoms): 8 s on 4 vCPUs (AMD EPYC).", "ABINIT, r²SCAN single point, 24 runs (spin-polarised): from 8.3 min (24 atoms, 12 k-points, light settings) to 75 min (48 atoms, 36 k-points) on 16 vCPUs, summing to 11 h.", "The learned potential PET-OMat, finite-difference Hessian to precondition DFT's relaxation (24 atoms): 16 s on 4 vCPUs (AMD EPYC).", "ABINIT, r²SCAN relaxation (24 atoms, 18 k-points, spin-polarised, 3 steps): 34 min on 16 vCPUs (AMD EPYC).", "ABINIT, r²SCAN single point with band energies (48 atoms, 36 k-points, bands at 84 k-points, spin-polarised): 4.2 h on 16 vCPUs (AMD EPYC).", "Together these used 257 vCPU-hours."]}}